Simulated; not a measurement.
{"formula": "PtGe", "space_group": "C2/m", "property": "orbital make-up of the electronic states", "method": {"name": "r²SCAN, with Löwdin's projections of the states", "program": "our DFT code", "known_error": "In our tests on 61 crystals, our DFT code and VASP agreed within 0.05 eV on a centre and 1 point on a share nine times in ten, but another choice of orbitals often changes a share by 10 to 60% of itself, and typically moves a centre by 0.1 eV, or by 0.3 for an early metal's d and 0.7 for a metal's p."}, "notes": ["Our DFT code projects the states on free atoms' orbitals, made orthogonal by Löwdin's method, and our own script averages over energy, so counts and shares are approximate.", "A shell's centre is the mean energy of the middle 80% of its filled states, over all its element's atoms, and its marks are the means around their 10% and 90% points. Its count includes its share of the bonds, so a formally empty shell has one too.", "Energies are from the Fermi level, and states are counted down to −12 eV, or −17 for Ge 4s and Ge 4p. A shell may have gaps between its marks, so its centre is a mean and needn't be a level. Weight in a distant band can pull a mark far out, and the centre too.", "Densities of states are of both spins, and are converged to about 5%, except beside narrow peaks and in dips. Those at the Fermi level are averaged over about 0.1 eV, so beside a steep edge they take in its tail.", "The rest of the states lies in shells that aren't named, such as most elements' outer s, or in no orbital, as between the atoms. Most metals' empty p shells aren't projected on, so their neighbours' counts and shares take in part of that weight.", "These states are calculated without spin–orbit coupling, which would split Pt 5d."], "structure": {"cell": {"a": 5.793, "b": 4.768, "c": 5.025, "beta": 101.73}, "sites": [["Pt", "4i", 0.2333, 0, 0.1741], ["Ge", "4i", 0.325, 0, 0.6863]], "relaxed_in": "r²SCAN", "starting_structure": "a calculated one from the Alexandria database"}, "values": {"filled_shells": {"Pt 5d": {"electrons_per_atom": 9.0, "centre_eV": -3.84, "lower_mark_eV": -6.1, "upper_mark_eV": -2.1}, "Ge 4s": {"electrons_per_atom": 1.5, "centre_eV": -8.99, "lower_mark_eV": -11.5, "upper_mark_eV": -2.1}, "Ge 4p": {"electrons_per_atom": 2.6, "centre_eV": -4.33, "lower_mark_eV": -8.1, "upper_mark_eV": -1.0}}, "states_at_the_fermi_level_per_eV_per_atom": 0.27, "mean_states_per_eV_per_atom_in_ranges_from_the_fermi_level": {"−1.5 to 0 eV": 0.37, "−0.3 to 0 eV": 0.28, "0 to 0.3 eV": 0.27, "0 to 1.5 eV": 0.3}, "shares_at_the_fermi_level_percent": {"Ge 4p": 41, "Pt 5d": 32, "Ge 4s": 16, "the rest": 11}, "states_at_the_fermi_level_per_eV_per_atom_of_its_element": {"Pt 5d": 0.17, "Ge 4s": 0.087, "Ge 4p": 0.23}}, "ground_state": {"method": "r²SCAN", "program": "our DFT code", "energy_above_hull_meV_per_atom": 100, "magnetic_order": "none"}, "notes_on_the_results": {"notes": ["Within 1.5 eV of the Fermi level the density of states, per eV and atom and averaged over about 0.1 eV, is highest (0.48) at the lower end of that range. Within 1.5 eV of the Fermi level it is lowest (0.23) at +0.50 eV.", "The remaining notes are on the crystal's structure and ground state.", "The crystal lies 100 meV per atom above another structure of this formula, a measured one (COD 2107071) in space group Pnma."]}, "run_times": {"this_property": ["Our DFT code, r²SCAN single point with density of states (4 atoms, 700 k-points, 4,536-point k-mesh for the density of states): 16 s on 16 vCPUs (AMD EPYC)."]}}